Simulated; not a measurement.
{"formula": "Li2CaMg2Si2", "space_group": "R-3m", "property": "electric field gradients and quadrupole couplings", "method": {"name": "r²SCAN", "program": "dft", "known_error": "In our tests on 74 crystals, 83 quadrupole couplings of various elements lay typically 10% from the measured ones, and within 25% four times in five, though small ones can be far off."}, "notes": ["The gradients are for atoms at rest. Vzz is the tensor's principal value of largest size. A coupling is the size of eQVzz/h, for the isotope's tabulated quadrupole moment Q (Stone, IAEA, INDC(NDS)-0833, 2021)."], "caution": "The crystal's structure or ground state is in some doubt; see the notes after the results.", "values": {"sites": {"Li": {"Vzz_1e21_V_per_m2": 0.27, "asymmetry": 0.0, "isotope": "7Li", "quadrupole_coupling_size_MHz": 0.258, "highest_NQR_line_MHz": 0.129}, "Ca": {"Vzz_1e21_V_per_m2": -1.0, "asymmetry": 0.0, "isotope": "43Ca", "quadrupole_coupling_size_MHz": 0.987, "highest_NQR_line_MHz": 0.211}, "Mg": {"Vzz_1e21_V_per_m2": -0.55, "asymmetry": 0.0, "Vzz_axis": "along c (towards a neighbouring Si)", "isotope": "25Mg", "quadrupole_coupling_size_MHz": 2.63, "highest_NQR_line_MHz": 0.788}, "Si": {"Vzz_1e21_V_per_m2": 1.5, "asymmetry": 0.0}}}, "structure": {"cell": {"a": 4.471, "c": 23.99}, "sites": [["Li", "6c", 0, 0, 0.4155], ["Ca", "3a", 0, 0, 0], ["Mg", "6c", 0, 0, 0.1333], ["Si", "6c", 0, 0, 0.249]], "relaxed_in": "r²SCAN", "starting_structure": "a calculated one, made by putting other elements into a structure from the Materials Project or the Crystallography Open Database and relaxing it with the learned potential PET-OMat"}, "ground_state": {"method": "r²SCAN", "program": "dft", "energy_above_hull_meV_per_atom": 15, "magnetic_order": "none"}, "notes_on_the_results": {"notes": ["The remaining notes are on the crystal's structure and ground state.", "In r²SCAN, a gap as narrow as this crystal's is often half the real one, or less."]}, "run_times": {"this_property": ["r²SCAN single point with electric field gradients (7 atoms, 2,916 k-points): 8 s on 16 vCPUs (Intel Xeon).", "r²SCAN single point with electric field gradients (7 atoms, 1,372 k-points): 13 s on 4 vCPUs (Intel Xeon).", "Together these used 3.0 vCPU-minutes."]}}